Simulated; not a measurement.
{"formula": "Be3Mn4Si3O12S", "space_group": "P-43n", "property": "the elastic constants, and the bulk, shear and Young's moduli, in a hybrid", "method": {"name": "small strains in a hybrid, starting from the crystal as relaxed in B3LYP", "program": "dft", "run_in": "B3LYP", "as_run": ["The DFT code strained the relaxed crystal in B3LYP. Its stresses aren't corrected for its coarse k-mesh, since we make no such correction for a magnetic insulator."], "in_general": "The crystal is strained slightly along each independent direction, in the hybrid that relaxed it and its own magnetic order. Each cell's atoms are relaxed on a coarse k-mesh, and r²SCAN's change of stress on a fine one corrects for that, except in a magnetic or correlated insulator, or where a strain nearly closes r²SCAN's gap. The moduli are Hill's means at 0 K. The DFT code relaxes the crystal and each strained cell's atoms, and gives the stresses. Our own scripts combine them and fit the constants."}, "notes": ["The DFT code strained the relaxed crystal in B3LYP. Its stresses aren't corrected for its coarse k-mesh, since we make no such correction for a magnetic insulator."], "values": {"bulk_modulus_in_GPa": 118, "shear_modulus_in_GPa": 51, "Young's_modulus_in_GPa": 133}, "structure": {"cell": {"a": 8.327}, "sites": [["Be", "6c", 0.25, 0.5, 0], ["Mn", "8e", 0.1708, 0.1708, 0.1708], ["Si", "6d", 0.25, 0, 0.5], ["O", "24i", 0.0831, 0.3597, 0.6411], ["S", "2a", 0, 0, 0]], "relaxed_in": "B3LYP", "starting_structure": "a calculated one from the Materials Project"}, "notes_on_the_results": {"notes": ["Elastic constants in GPa (atoms relaxed under strains of about 1%, averaged over magnetic domains): C₁₁ = 173, C₁₂ = 90.0, C₄₄ = 57.9.", "A polycrystal, by Hill's mean: bulk modulus 118 GPa, shear modulus 50.6 GPa, Young's modulus 133 GPa, Poisson's ratio 0.31."]}, "run_times": {"this_calculation": ["B3LYP relaxation in a fixed cell for the elastic constants, 5 runs (46 atoms, 8 k-points, spin-polarised): from 1.7 min to 5.4 min (both of those: 5 steps) on 16 vCPUs, summing to 17 min."]}}